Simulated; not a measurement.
{"case": "Al in place of Ge or Si at the interface of C49-TiSi₂(010) on Si₀.₅Ge₀.₅(001)", "method": "The results below are calculated by density functional theory, and not measured. Each follows the name of its functional. The learned potential PET-MAD relaxed 359 starting structures. From its lowest and displacements of the best, r²SCAN in our DFT code (PAW, 500 eV, Gaussian smearing of 0.1 eV) relaxed 32 to 0.02 eV/Å on a shifted 3×3 k-mesh, and gave the listed sites' values on 5×5. The slab has a dipole correction. Its two ends are held, at the distance that PET-MAD's relaxation or else the clean cell gave, unless r²SCAN's stress across it was over 0.3 GPa and so reset that. HSE06, also in our DFT code, ran on the whole cell at r²SCAN's structures. Its value is its difference from r²SCAN on 3×3, added to r²SCAN's. Taking that on 2×2 instead moves the energies and shifts that are given by up to 0.03 eV. For 5 of HSE06's sites our DFT code warned that a state with a gap or unpaired electrons might lie lower, which wasn't pursued. Band edges are the bulk crystal's in the same functional, placed in the cell by the potential at its atoms. For the lower density, only each region's lowest site, and any undistorted rival of a distorted one, were relaxed again by r²SCAN in a wider cell, with spin where they had it and values on 3×3. The meshes leave a change of under about 0.03 eV between the densities unresolved. A site has spin only where a moment is given. Nothing has spin–orbit coupling.", "check_against_measurements": "This method failed its check against measurements: r²SCAN missed 14 segregation and partition energies at silicides and germanides by 0.46 eV (root mean square), against 0.28 eV for guessing zero, though nearly all of those rest on one study each and about half weren't at equilibrium. Its shifts at the lowest site missed 22 measured changes in the effective barrier, mostly at unknown densities of dopant, by 0.26 eV, against 0.29 eV for guessing no change, and had the right sign for only 11 of the 15 that were 0.1 eV or more. No measurement tested the segregation energy from the semiconductor's interior, which site is lowest, the barriers themselves, or any value in HSE06 or at the lower density.", "numerical_checks": "In 24 cases at contacts, r²SCAN single points in VASP came within 0.08 eV of our DFT code's for one segregation energy each and any shift, and a finer k-mesh moved those by up to 0.04 eV. A longer search found no lower site for that energy but for a form of Se in Si that only a dense sheet can take. A slab thinner by a fifth moved four dopants' energies at one contact by up to 0.07 eV from the semiconductor's interior and 0.13 eV from the metal's.", "limits": "This is one ordered interface at 0 K, with one dopant atom in each cell. It has no steps, dislocations, vacancies, clusters or second phases, which can dominate a real sample, and nothing tests whether so much of the dopant would dissolve.", "interface": "Calculated figures here are r²SCAN's, unless another method is named. C49-TiSi₂ (space group Cmcm, with a = 3.53, b = 13.52 and c = 3.57 Å before straining) is laid with its (010) face on Si₀.₅Ge₀.₅(001), and its [1 0 1] direction along the semiconductor's [2 1 0]. The semiconductor has r²SCAN's own lattice, and the contact is strained to fit it, by −1.0% both along that direction and across it, with a shear strain of 0.5%. That leaves it under a mean compression of 2.8 GPa, which a relaxed film lacks. That stress raises a dopant's energy inside the contact by about 0.09 eV for each 5 Å³ that it adds, and does the opposite for one that shrinks the crystal. This orientation was picked because it fits a small cell, and needn't be the one in which a real film grows. The SiGe is an ordered stand-in for the random alloy, in which every atom has two Si and two Ge neighbours. The Si₀.₅Ge₀.₅ ends in a plane of 2 Si and 2 Ge, with 1 bond between those atoms. The next plane has 5 Si, and the one over it 5 Ti. The bonds from the semiconductor to the contact, up to 1.2 times the sum of the covalent radii, are 3 Ge–Si of 2.45 to 2.68 Å, 2 Si–Si of 2.37 to 2.39 Å, 2 Si–Ti of 2.64 to 2.83 Å and 2 Ge–Ti of 2.68 to 2.81 Å. The slab has 29 Å of the semiconductor under 17 Å of the contact. The contact's far face is held on the strained crystal's sites, and is bare. Hydrogen closes every bond of the semiconductor's far face. The learned potential PET-MAD searched over where each crystal ends and how the two lie, with single atoms of Ti and Si added or removed, and r²SCAN relaxed 10 of its lowest structures. The lowest of those was taken. Short anneals with that potential then found no lower arrangement of the same atoms, and in r²SCAN another is only 0.16 eV higher. The search may have missed a lower structure, and kept only abrupt ones, so any mixing or further reaction of the two crystals is left out. The structure wasn't compared with a measured one.", "definitions": "The segregation energy is that of the cell with Al on the lowest site found at the interface, less that with it on the lowest found in one side's interior, both in place of Ge or Si. It is negative where the dopant prefers the interface, which reaches from about 4.0 Å under the boundary to 4.6 Å over it. The boundary is the height at which Si₀.₅Ge₀.₅, below, meets C49-TiSi₂. The energies in sites count from that lowest site at the interface. Every cell is neutral and has one dopant, so in an interior too the dopants form a sheet. Its carriers can pass to the other side, 1 to 2 nm away, so that reference isn't a bulk crystal's at a set Fermi level. The shift is the doped cell's barrier for electrons less the clean cell's, from the electrostatic potential at the deep atoms of each side, so that it includes any band bending in the first 1 to 2 nm. The barrier for holes changes by as much the other way. A barrier lies between the Fermi level and a band edge of bulk Si₀.₅Ge₀.₅, and is negative where the Fermi level is in that band. Al was also tried in place of Ti or as an interstitial, with DFT only where the potential put that near the lowest. Sites that replace different atoms are compared at the chemical potentials that the crystals Si, Ge and TiSi₂ set.", "warnings": ["Some of these results are doubtful; see the notes after them."], "dopant_density_in_1e14_per_cm2": 1.62, "segregation_energy_eV": {"from the interior of Si₀.₅Ge₀.₅": {"r2SCAN": -0.9, "HSE06": -1.07}, "from the interior of C49-TiSi₂": {"r2SCAN": -0.26, "HSE06": -0.28}}, "electron_barrier_shift_eV": {"r2SCAN": 0.22, "HSE06": 0.29}, "lowest_site_at_the_interface": {"relaxed_in": "r2SCAN", "place": "the first atomic layer of Si₀.₅Ge₀.₅", "sort": "in place of Ge", "height_over_the_boundary_A": -0.9, "neighbours": "1 Ge at 2.46 Å, 3 Si at 2.49 to 2.60 Å and 1 Ti at 2.79 Å", "replaces_atom": 96}, "partition_energy_eV": {"inside C49-TiSi₂ less inside Si₀.₅Ge₀.₅": {"r2SCAN": -0.64, "HSE06": -0.79}}, "barriers_eV": {"r2SCAN": {"clean": {"for electrons": 0.39, "for holes": 0.2}, "doped": {"for electrons": 0.61, "for holes": -0.02}}, "HSE06": {"clean": {"for electrons": 0.53, "for holes": 0.4}, "doped": {"for electrons": 0.82, "for holes": 0.11}}}, "at_a_lower_density_in_r2SCAN": {"dopant_density_in_1e14_per_cm2": 0.81, "segregation_energy_eV": {"from the interior of Si₀.₅Ge₀.₅": -0.82, "from the interior of C49-TiSi₂": -0.26}, "electron_barrier_shift_eV": 0.12, "neighbours_at_the_interface": "1 Ge at 2.46 Å, 3 Si at 2.50 to 2.60 Å and 1 Ti at 2.79 Å"}, "sites": [{"relaxed_in": "r2SCAN", "place": "the interior of Si₀.₅Ge₀.₅", "sort": "in place of Ge", "height_over_the_boundary_A": -16.2, "neighbours": "2 Si at 2.42 Å and 2 Ge at 2.44 Å", "replaces_atom": 46, "counts_as_the_interface": false, "energy_eV": {"r2SCAN": 0.94}, "raises_the_upper_ends_levels_against_the_lowers_by_eV": {"r2SCAN": -0.36}}, {"relaxed_in": "r2SCAN", "place": "the interior of Si₀.₅Ge₀.₅", "sort": "in place of Si", "height_over_the_boundary_A": -16.2, "neighbours": "2 Si at 2.43 Å and 2 Ge at 2.43 Å", "replaces_atom": 44, "counts_as_the_interface": false, "energy_eV": {"r2SCAN": 0.9, "HSE06": 1.07}, "raises_the_upper_ends_levels_against_the_lowers_by_eV": {"r2SCAN": -0.35}}, {"relaxed_in": "r2SCAN", "place": "the sixth atomic layer of Si₀.₅Ge₀.₅", "sort": "in place of Si", "height_over_the_boundary_A": -7.8, "neighbours": "2 Si at 2.43 Å and 2 Ge at 2.43 to 2.44 Å", "replaces_atom": 85, "counts_as_the_interface": false, "energy_eV": {"r2SCAN": 0.81}, "raises_the_upper_ends_levels_against_the_lowers_by_eV": {"r2SCAN": -0.29}}, {"relaxed_in": "r2SCAN", "place": "the third atomic layer of Si₀.₅Ge₀.₅", "sort": "in place of Si", "height_over_the_boundary_A": -3.6, "neighbours": "2 Si at 2.42 to 2.44 Å and 2 Ge at 2.46 Å", "replaces_atom": 91, "counts_as_the_interface": true, "energy_eV": {"r2SCAN": 0.49, "HSE06": 0.53}, "electron_barrier_shift_eV": {"r2SCAN": 0.31, "HSE06": 0.5}}, {"relaxed_in": "r2SCAN", "place": "the first atomic layer of Si₀.₅Ge₀.₅", "sort": "in place of Si", "height_over_the_boundary_A": -0.9, "neighbours": "2 Ge at 2.45 to 2.62 Å, 2 Si at 2.48 to 2.53 Å and 1 Ti at 2.82 Å", "replaces_atom": 95, "counts_as_the_interface": true, "energy_eV": {"r2SCAN": 0.02, "HSE06": 0.03}, "electron_barrier_shift_eV": {"r2SCAN": 0.23, "HSE06": 0.3}}, {"relaxed_in": "r2SCAN", "place": "the first atomic layer of Si₀.₅Ge₀.₅", "sort": "in place of Ge", "height_over_the_boundary_A": -0.9, "neighbours": "1 Ge at 2.46 Å, 3 Si at 2.49 to 2.60 Å and 1 Ti at 2.79 Å", "replaces_atom": 96, "counts_as_the_interface": true, "energy_eV": {"r2SCAN": 0.0, "HSE06": 0.0}, "electron_barrier_shift_eV": {"r2SCAN": 0.22, "HSE06": 0.29}}, {"relaxed_in": "r2SCAN", "place": "the third atomic layer of C49-TiSi₂", "sort": "in place of Si", "height_over_the_boundary_A": 3.6, "neighbours": "4 Si at 2.50 to 2.51 Å and 4 Ti at 2.67 to 2.80 Å", "replaces_atom": 107, "counts_as_the_interface": true, "energy_eV": {"r2SCAN": 0.1}, "electron_barrier_shift_eV": {"r2SCAN": 0.04}}, {"relaxed_in": "r2SCAN", "place": "the third atomic layer of C49-TiSi₂", "sort": "in place of Si", "height_over_the_boundary_A": 3.6, "neighbours": "4 Si at 2.50 to 2.51 Å and 4 Ti at 2.67 to 2.80 Å", "replaces_atom": 101, "counts_as_the_interface": true, "energy_eV": {"r2SCAN": 0.13}, "electron_barrier_shift_eV": {"r2SCAN": 0.03}}, {"relaxed_in": "r2SCAN", "place": "the interior of C49-TiSi₂", "sort": "in place of Si", "height_over_the_boundary_A": 8.1, "neighbours": "6 Si at 2.45 to 2.95 Å and 6 Ti at 2.57 to 3.00 Å", "replaces_atom": 128, "counts_as_the_interface": false, "energy_eV": {"r2SCAN": 0.38}}, {"relaxed_in": "r2SCAN", "place": "the interior of C49-TiSi₂", "sort": "in place of Si", "height_over_the_boundary_A": 10.4, "neighbours": "4 Si at 2.50 Å and 4 Ti at 2.70 to 2.71 Å", "replaces_atom": 140, "counts_as_the_interface": false, "energy_eV": {"r2SCAN": 0.26, "HSE06": 0.28}}], "change_in_an_electrons_potential_energy": {"about": "In r²SCAN, with the dopant on that lowest site: the median over the other atoms in slices of 4 Å, against the deep atoms of Si₀.₅Ge₀.₅.", "height_over_the_boundary_A": [-29, -26, -22, -18, -13, -10, -6, -2, 2, 7, 10, 14, 17], "eV": [0.0, 0.0, 0.0, 0.0, 0.0, 0.01, 0.01, 0.01, -0.19, -0.21, -0.22, -0.22, -0.22]}, "structures": {"about": "Cartesian positions in Å, both relaxed in r²SCAN. The doped one has the lowest site at the interface, and began from PET-MAD's relaxed structure. Atoms count from 1.", "cell": [[5.5488, 5.5488, 0.0], [-5.5488, 5.5488, 0.0], [0.0, 0.0, 61.5649]], "boundary_z": 37.86, "held_atoms": [1, 2, 3, 5, 17, 18, 19, 21, 33, 34, 35, 36, 37, 38, 39, 40, 141, 143, 144, 149, 151, 152, 157, 159, 160, 165, 167, 168, 173, 175, 176], "clean": ["Si -1.582 3.877 7.877", "Ge 1.146 6.705 7.832", "Si -0.002 8.294 9.186", "Si -1.340 6.912 10.558", "Ge -2.709 5.556 9.133", "Ge -4.159 4.162 10.533", "Si -0.030 11.051 11.935", "Si -1.361 9.669 13.323", "Ge -2.748 8.291 11.929", "Ge 1.350 1.354 13.316", "Si -0.029 2.739 14.712", "Si 4.187 6.904 16.099", "Ge 2.804 5.519 14.704", "Ge 1.355 4.133 16.095", "Si -0.030 5.520 17.485", "Ge -2.745 2.747 17.486", "Si -1.583 9.426 7.876", "Ge 1.146 1.156 7.832", "Si -0.001 2.745 9.186", "Si -1.340 1.363 10.557", "Ge 2.839 5.557 9.132", "Ge 1.390 4.162 10.533", "Si -0.029 5.502 11.935", "Si -1.361 4.120 13.323", "Ge 2.800 8.291 11.928", "Ge 1.351 6.903 13.316", "Si -0.029 8.288 14.711", "Si -1.362 6.904 16.097", "Ge -2.745 5.518 14.704", "Ge 1.355 9.681 16.096", "Si -0.030 11.068 17.487", "Ge -2.745 8.295 17.484", "H -2.648 2.873 7.648", "H -1.130 4.266 6.517", "H 0.110 5.599 7.601", "H 1.552 7.171 6.435", "H -2.649 8.422 7.647", "H -1.129 9.815 6.517", "H -5.438 5.599 7.603", "H 1.552 1.621 6.434", "Si -1.361 4.136 18.875", "Ge 1.353 6.910 18.874", "Si -0.031 8.298 20.265", "Si -1.362 6.913 21.655", "Ge -2.745 5.525 20.263", "Ge 1.354 9.689 21.651", "Si 5.518 5.531 23.037", "Si -1.360 9.697 24.429", "Ge -2.746 8.302 23.046", "Ge 1.349 1.367 24.432", "Si -0.033 2.757 25.822", "Si -1.364 1.373 27.217", "Ge 2.805 5.535 25.821", "Ge 1.354 4.148 27.205", "Si -0.034 5.550 28.578", "Ge -2.742 2.758 28.618", "Si -1.362 9.683 18.875", "Ge 1.354 1.362 18.874", "Si -0.029 2.751 20.263", "Si -1.362 1.365 21.648", "Ge 2.802 5.523 20.263", "Ge 1.354 4.139 21.656", "Si -0.031 5.529 23.046", "Si -1.365 4.140 24.431", "Ge -2.745 2.753 23.038", "Ge 1.356 6.920 24.431", "Si -0.026 8.314 25.817", "Si -1.363 6.923 27.187", "Ge -2.753 5.525 25.819", "Ge 1.352 9.695 27.227", "Si 5.511 5.539 28.615", "Ge -2.743 8.301 28.581", "Si -1.349 4.174 29.978", "Ge 1.338 6.918 29.994", "Si -0.038 8.316 31.386", "Si -1.367 6.929 32.778", "Ge -2.742 5.541 31.379", "Ge 1.355 9.706 32.771", "Si -0.046 0.081 34.066", "Si 4.239 4.278 35.501", "Ge -2.695 8.297 34.242", "Ge 1.319 1.363 35.595", "Si 0.000 2.793 37.016", "Ge 2.780 5.544 36.977", "Si -1.378 9.682 29.986", "Ge 1.362 1.386 29.989", "Si -0.005 2.806 31.364", "Si -1.366 1.388 32.647", "Ge 2.767 5.500 31.374", "Ge 1.348 4.147 32.866", "Si -0.097 5.554 34.225", "Si -1.397 4.051 35.541", "Ge 2.817 8.243 34.088", "Ge 1.342 6.957 35.579", "Si 0.414 8.819 36.805", "Ge -3.251 5.007 36.818", "Ti 1.372 9.676 39.329", "Ti -0.823 8.578 43.480", "Si 1.387 9.680 44.101", "Si -0.865 8.562 38.808", "Si 0.834 8.005 41.447", "Si -0.272 10.240 41.442", "Ti -3.046 7.458 39.523", "Ti 0.282 0.792 43.486", "Si -3.049 7.454 44.080", "Si 0.173 0.846 38.847", "Si -3.610 5.803 41.442", "Si 0.833 2.465 41.477", "Ti -0.785 3.019 39.524", "Ti 2.491 7.469 43.488", "Si -0.835 3.016 44.086", "Si 2.590 7.430 38.870", "Si 4.160 6.902 41.475", "Si -2.504 3.566 41.447", "Ti 3.556 5.240 39.526", "Ti 1.388 4.129 43.513", "Si 3.609 5.245 44.085", "Si 1.386 4.123 38.400", "Si 3.037 3.569 41.476", "Si 1.943 5.793 41.482", "Ti 0.274 6.353 39.535", "Ti -1.952 5.231 43.478", "Si 0.273 6.354 44.080", "Si -1.919 5.229 38.910", "Si -0.261 4.691 41.480", "Si -1.388 6.906 41.473", "Ti -3.608 5.793 46.298", "Si -0.280 10.235 45.687", "Ti 3.052 3.575 46.294", "Si 0.834 2.462 45.677", "Ti -0.277 4.685 46.294", "Si -2.495 3.575 45.687", "Ti 4.161 6.905 46.295", "Si 1.940 5.799 45.677", "Ti 0.832 8.016 46.297", "Si -1.388 6.904 45.679", "Ti -0.278 10.235 50.282", "Si -3.607 5.796 50.946", "Si 1.387 9.679 48.298", "Si 0.278 0.801 48.299", "Ti -3.052 7.461 53.073", "Si 0.277 0.802 52.583", "Si -3.607 5.796 55.065", "Si 0.832 2.467 55.065", "Ti 0.832 2.466 50.280", "Si 3.051 3.576 50.946", "Si -3.052 7.460 48.296", "Si 1.387 4.131 48.296", "Ti 3.606 5.241 53.073", "Si 1.387 4.131 52.585", "Si 3.051 3.577 55.065", "Si 1.942 5.796 55.065", "Ti -2.498 3.576 50.282", "Si -0.278 4.686 50.946", "Si -0.832 3.021 48.296", "Si -1.941 5.240 48.298", "Ti 0.277 6.351 53.073", "Si -1.943 5.241 52.583", "Si -0.278 4.686 55.065", "Si -1.388 6.906 55.065", "Ti 1.942 5.795 50.280", "Si 4.161 6.905 50.946", "Si 3.606 5.241 48.296", "Si 2.496 7.460 48.298", "Ti -0.833 3.022 53.073", "Si 2.496 7.461 52.583", "Si 4.161 6.906 55.065", "Si -2.498 3.576 55.065", "Ti -1.388 6.905 50.281", "Si 0.832 8.015 50.946", "Si 0.277 6.350 48.295", "Si -0.834 8.570 48.298", "Ti 1.387 9.680 53.073", "Si -0.833 8.570 52.583", "Si 0.832 8.016 55.065", "Si -0.278 10.235 55.065"], "doped": ["Si -1.582 3.877 7.904", "Ge 1.146 6.705 7.859", "Si -0.002 8.294 9.213", "Si -1.343 6.917 10.585", "Ge -2.709 5.556 9.160", "Ge -4.163 4.168 10.559", "Si -0.028 11.064 11.961", "Si -1.362 9.688 13.349", "Ge -2.747 8.304 11.955", "Ge 1.350 1.373 13.342", "Si -0.027 2.764 14.738", "Si 4.188 6.934 16.125", "Ge 2.807 5.543 14.730", "Ge 1.356 4.162 16.121", "Si -0.026 5.555 17.511", "Ge -2.741 2.782 17.511", "Si -1.583 9.426 7.903", "Ge 1.146 1.156 7.859", "Si -0.001 2.745 9.213", "Si -1.343 1.369 10.584", "Ge 2.839 5.557 9.159", "Ge 1.387 4.168 10.559", "Si -0.028 5.515 11.962", "Si -1.362 4.139 13.349", "Ge 2.802 8.304 11.955", "Ge 1.350 6.921 13.342", "Si -0.026 8.313 14.737", "Si -1.361 6.934 16.123", "Ge -2.742 5.543 14.730", "Ge 1.356 9.711 16.121", "Si -0.026 11.104 17.512", "Ge -2.741 8.331 17.510", "H -2.648 2.873 7.675", "H -1.130 4.266 6.543", "H 0.110 5.599 7.628", "H 1.552 7.171 6.462", "H -2.649 8.422 7.673", "H -1.129 9.815 6.544", "H -5.438 5.599 7.630", "H 1.552 1.621 6.461", "Si -1.359 4.176 18.900", "Ge 1.355 6.951 18.899", "Si -0.025 8.345 20.290", "Si -1.359 6.965 21.679", "Ge -2.740 5.572 20.288", "Ge 1.357 9.741 21.677", "Si 5.524 5.589 23.062", "Si -1.356 9.759 24.452", "Ge -2.740 8.361 23.069", "Ge 1.354 1.432 24.455", "Si -0.025 2.826 25.848", "Si -1.358 1.445 27.239", "Ge 2.812 5.601 25.845", "Ge 1.360 4.221 27.233", "Si -0.027 5.631 28.602", "Ge -2.736 2.839 28.633", "Si -1.360 9.724 18.901", "Ge 1.356 1.403 18.899", "Si -0.024 2.798 20.288", "Si -1.359 1.418 21.674", "Ge 2.807 5.571 20.288", "Ge 1.356 4.192 21.679", "Si -0.025 5.586 23.069", "Si -1.360 4.205 24.457", "Ge -2.738 2.812 23.065", "Ge 1.360 6.982 24.455", "Si -0.019 8.383 25.839", "Si -1.358 7.002 27.214", "Ge -2.745 5.599 25.843", "Ge 1.357 9.770 27.245", "Si 5.521 5.616 28.636", "Ge -2.733 8.384 28.615", "Si -1.346 4.255 29.996", "Ge 1.344 7.009 30.012", "Si -0.028 8.405 31.415", "Si -1.358 7.011 32.797", "Ge -2.735 5.619 31.405", "Ge 1.360 9.795 32.810", "Si -0.036 0.191 34.092", "Si 4.256 4.347 35.496", "Ge -2.697 8.399 34.229", "Ge 1.348 1.473 35.602", "Si -0.015 2.870 36.977", "Ge 2.753 5.559 36.972", "Si -1.367 9.776 30.019", "Ge 1.368 1.463 30.013", "Si 0.002 2.893 31.379", "Si -1.362 1.505 32.689", "Ge 2.781 5.613 31.399", "Ge 1.359 4.244 32.857", "Si -0.081 5.625 34.234", "Si -1.413 4.238 35.637", "Ge 2.844 8.377 34.161", "Ge 1.348 7.034 35.582", "Si 0.365 8.840 36.834", "Al -3.354 5.133 36.923", "Ti 1.333 9.638 39.363", "Ti -0.831 8.557 43.482", "Si 1.384 9.659 44.091", "Si -0.901 8.509 38.777", "Si 0.827 7.990 41.447", "Si -0.279 10.213 41.440", "Ti -3.065 7.415 39.496", "Ti 0.279 0.772 43.489", "Si -3.052 7.433 44.080", "Si 0.134 0.834 38.654", "Si -3.612 5.771 41.428", "Si 0.836 2.437 41.468", "Ti -0.775 2.984 39.520", "Ti 2.491 7.446 43.491", "Si -0.837 2.997 44.082", "Si 2.578 7.412 38.881", "Si 4.162 6.876 41.465", "Si -2.502 3.539 41.446", "Ti 3.553 5.214 39.514", "Ti 1.390 4.104 43.511", "Si 3.607 5.226 44.084", "Si 1.390 4.114 38.421", "Si 3.034 3.545 41.468", "Si 1.943 5.775 41.480", "Ti 0.269 6.336 39.551", "Ti -1.955 5.212 43.477", "Si 0.271 6.332 44.076", "Si -1.909 5.175 39.005", "Si -0.257 4.661 41.482", "Si -1.395 6.878 41.468", "Ti -3.608 5.779 46.298", "Si -0.280 10.220 45.682", "Ti 3.051 3.560 46.295", "Si 0.832 2.446 45.676", "Ti -0.278 4.670 46.293", "Si -2.498 3.560 45.682", "Ti 4.160 6.891 46.296", "Si 1.939 5.783 45.674", "Ti 0.830 8.001 46.296", "Si -1.388 6.887 45.677", "Ti -0.278 10.228 50.282", "Si -3.608 5.790 50.945", "Si 1.386 9.669 48.295", "Si 0.277 0.791 48.297", "Ti -3.052 7.461 53.073", "Si 0.277 0.801 52.583", "Si -3.607 5.796 55.065", "Si 0.832 2.467 55.065", "Ti 0.832 2.459 50.280", "Si 3.051 3.571 50.945", "Si -3.053 7.449 48.294", "Si 1.387 4.120 48.295", "Ti 3.606 5.241 53.073", "Si 1.387 4.130 52.583", "Si 3.051 3.577 55.065", "Si 1.942 5.796 55.065", "Ti -2.498 3.569 50.281", "Si -0.278 4.681 50.945", "Si -0.834 3.010 48.295", "Si -1.942 5.230 48.296", "Ti 0.277 6.351 53.073", "Si -1.943 5.241 52.582", "Si -0.278 4.686 55.065", "Si -1.388 6.906 55.065", "Ti 1.941 5.789 50.280", "Si 4.160 6.900 50.945", "Si 3.606 5.230 48.294", "Si 2.495 7.450 48.296", "Ti -0.833 3.022 53.073", "Si 2.497 7.460 52.582", "Si 4.161 6.906 55.065", "Si -2.498 3.576 55.065", "Ti -1.388 6.899 50.281", "Si 0.832 8.010 50.945", "Si 0.277 6.340 48.294", "Si -0.834 8.560 48.296", "Ti 1.387 9.680 53.073", "Si -0.832 8.570 52.582", "Si 0.832 8.016 55.065", "Si -0.278 10.235 55.065"]}, "notes_on_the_results": {"warnings": ["In r²SCAN a site in the third atomic layer of C49-TiSi₂ is only 0.10 eV over the interface's lowest and gives a shift of +0.04 eV, so the shift hangs on which is taken.", "In r²SCAN the Fermi level of the doped cell lies at or past a band edge of Si₀.₅Ge₀.₅. Carriers then limit the shift, which depends on the method's gap and the slab's thickness."]}, "run_times": ["r²SCAN relaxation in our DFT code, 36 runs (176 to 177 atoms): 302 to 766 s each on 16 vCPUs (AMD EPYC, Intel Xeon).", "search of the dopant's sites with the learned potential PET-MAD (176 atoms): 690 s on 16 vCPUs (Intel Xeon).", "r²SCAN single point in our DFT code, 30 runs (2 to 176 atoms): 5 to 608 s each on 16 vCPUs (AMD EPYC, Intel Xeon).", "HSE06 single point in our DFT code, 6 runs (176 atoms): 246 to 442 s each on 60 vCPUs (AMD EPYC, Intel Xeon).", "HSE06 single point in our DFT code, 2 runs (2 atoms): 6 to 7 s each on 16 vCPUs (AMD EPYC).", "HSE06 single point in our DFT code, 6 runs (176 atoms): 143 to 227 s each on 32 vCPUs (AMD EPYC, Intel Xeon).", "r²SCAN relaxation in our DFT code, 5 runs (352 atoms): 294 to 453 s each on 32 vCPUs (AMD EPYC).", "r²SCAN single point in our DFT code, 4 runs (352 atoms): 255 to 693 s each on 32 vCPUs (AMD EPYC).", "r²SCAN band edges of a bulk crystal in our DFT code, 2 runs (4 atoms): 8 to 9 s each on 16 vCPUs (AMD EPYC).", "HSE06 band edges of a bulk crystal in our DFT code (4 atoms): 20 s on 16 vCPUs (AMD EPYC)."]}